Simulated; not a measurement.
{"formula": "BaMg2IrGa", "space_group": "P4/mmm", "property": "plasma frequency and Fermi velocity", "method": {"name": "r²SCAN", "program": "The DFT code and BoltzTraP2 26.3.1", "known_error": "In our tests on 28 metals, its plasma frequencies missed the measured ones by 13% in the median and were mostly too high, most of all in the magnets Fe and FeSn, at 1.7 and 2.6 times the measured."}, "notes": ["BoltzTraP2 interpolated the bands from 384 irreducible k-points. The sums over the Fermi surface are at 300 K, without spin–orbit coupling, averaged over magnetic domains. The plasma frequency is Drude's, unscreened. All electrons are taken to have one mean free path λ, which isn't calculated. Correlations that make electrons heavier are left out.", "These are the figures of the magnetic order that is given, and can change much with that order."], "values": {"plasma_frequency_eV": 2.98, "rms_fermi_velocity_1e5_m_per_s": 5.78, "resistivity_times_mean_free_path_1e-16_ohm_m2": 34.4, "lowest_plasma_frequency_eV": 2.6, "highest_plasma_frequency_eV": 3.62, "resistivity_times_mean_free_path_along_best_axis_1e-16_ohm_m2": 20.6, "resistivity_times_mean_free_path_along_worst_axis_1e-16_ohm_m2": 51.7}, "structure": {"cell": {"a": 5.087, "c": 4.859}, "sites": [["Ba", "1a", 0, 0, 0], ["Mg", "2e", 0, 0.5, 0.5], ["Ir", "1d", 0.5, 0.5, 0.5], ["Ga", "1c", 0.5, 0.5, 0]], "relaxed_in": "r²SCAN", "starting_structure": "a calculated one from the Open Quantum Materials Database"}, "ground_state": {"method": "r²SCAN", "program": "dft", "energy_above_hull_meV_per_atom": 0, "magnetic_order": "antiferromagnetic"}, "notes_on_the_results": {"notes": ["The plasma frequency is 2.60 eV in the ab plane and 3.62 along c, with a root mean square of 2.98. On their own k-mesh, these sums have 0.26 states per eV and atom at the Fermi level.", "The resistivity times λ is 51.7 × 10⁻¹⁶ Ω m² in the ab plane and 20.6 along c, with a harmonic mean of 34.4.", "The remaining notes are on the crystal's structure and ground state.", "Each spin is spread over several atoms or lies between them. The spin density's absolute value adds up to 0.32 μB per formula unit, and the moments within atomic spheres, without their signs, to 0.06. The state that counts as parallel spins has a net moment of 0.25 μB per formula unit. DFT often gives a metal weak moments that the real one lacks, so this one's may not be real."]}, "run_times": {"this_property": ["r²SCAN single point with band energies, 5 runs (10 atoms, 360 k-points, spin-polarised): from 1.9 min (bands at 150 k-points) to 3.7 min (bands at 320 k-points) on 4 vCPUs (Intel Xeon), summing to 14 min.", "BoltzTraP2, band interpolation and Boltzmann transport, 3 runs (10 atoms, 12 bands): from 10 s (64 irreducible k-points) to 19 s (384 irreducible k-points) on 4 vCPUs (AMD EPYC), summing to 39 s.", "Together these used 57 vCPU-minutes."]}}